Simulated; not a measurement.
{"title": "A matched pair for the selective deposition of Mo: MoCl₅, with aniline as the inhibitor, on Mo(110) and on fluorinated SiO₂", "precursor": "MoCl₅ [molybdenum pentachloride]", "inhibitor": "aniline", "co-reactant": "H₂ [hydrogen]", "series": ["Selective deposition: MoCl₅ [molybdenum pentachloride], after aniline, on two surfaces. The first is bare Mo(110), and the second is each member in turn"], "method": "Plane-wave PAW DFT, on periodic slabs. Learned potentials quenched any glass and proposed the poses and paths, and r²SCAN+rVV10 refined the lowest, so it gives the structures, bond lengths and charges. The other functionals' energies are single points on those structures, with hybrids only where the slab has a gap. A lower pose or path may exist, and only a few sorts of first reaction were searched. On a layer those were up to three sorts at what is left of the surface, and one attack on the inhibitor.", "known_errors": "Such calculations failed our test of whether they predict a measured selectivity. A kinetic rule, which we fixed beforehand, turned their energies into a call of growth on one surface, on the other, or with no selectivity. It was right for 22 of 50 published cases (44%), where always saying “no selectivity” is right for 25. Of the 25 selective cases it got 6 and had 3 backwards, and it called 9 of the other 25 selective. Where all the functionals agreed it was right for 19 of 38. On 24 further cases it got 11, as does that same guess. This tests the slabs, the energies and that rule together, and says nothing of any one energy's accuracy. The simpler comparisons of rates that are given here weren't tested themselves, and neither they nor the methods' agreement should be read as a forecast of whether or where a film grows. Each surface is one small, ideal patch, which is taken to stay as it is. A rate is that of the most reactive site that was found, however scarce, so a face with few such sites can seem as reactive as one with many. Steps, grain boundaries, dirt, later reactions, the precursor's decomposition in the gas and the growth of nuclei are left out, so a ratio of first steps' rates isn't a film's selectivity. This method's transition states missed our check against measurements: r²SCAN+rVV10 put 18 of 19, mostly of small molecules on silicon and metals, lower against the gas than experiments do, and was off by 0.38 eV on average (76% of their mean size, or 3.7 decades in a rate at 250 °C), and rev-vdW-DF2 by 0.30 eV (59%). A second check judged r²SCAN+rVV10's mean errors by pass marks that we fixed beforehand. Its measurements are mostly of small molecules, and its desorptions mostly of weakly bound ones, near 200 K. The 55 free-energy barriers to desorption from metals were 22% off, mostly too high, which passes, but is no better than guessing one value for all (rev-vdW-DF2 was 30% off, mostly too low, and misses). Without Au and Ag r²SCAN+rVV10's error is 32%, which would miss. The 31 on bare oxides and graphite were 18% off, which passes (rev-vdW-DF2 was 29% off, and misses). The 20 prefactors of desorption were 1.5 decades off, mostly too high, which only just passes, but is no better than guessing one value for all. The 16 free-energy barriers to a first reaction on metals were 26% off, mostly too low, which misses (rev-vdW-DF2 was 26% off, mostly too low, and misses). The 14 free-energy barriers to a layer's decomposition on metals were 51% off, mostly too high, which misses, and is no better than guessing one value for all (rev-vdW-DF2 was 50% off, and misses). The worst was four times too high, in a perfect layer that left its fragments no free site, and 3 more layers gave no value. The 10 chances that a precursor reacts at a collision were 4.2 decades off, too high in 8, which misses, and is no better than guessing one value for all (rev-vdW-DF2 was 4.0 decades off, too high in 8, and misses). About half of those references are our estimates from the dose that saturates a face, whereas the calculation is for its best site. The 12 chances that H₂ or CH₄ reacts at a collision with a metal were 1.6 decades off, too high in 12, which passes (rev-vdW-DF2 was 1.0 decades off, too high in 10, and passes). The 43 full layers' densities were 27% off, which misses. On metals the outcome was right for 42 of 43 molecules that react on heating, and 18 of 27 that leave whole, which misses. Another 5 of its slowest cases hadn't ended. No rate was checked for a precursor of Mo, Ru or Hf, on a native oxide, or for any precursor on a layer. The fluorinated SiO₂ slab isn't in its lowest form. The values here count from the slab as it was prepared, unless they say otherwise.", "definitions": "Energies are electronic ones, in eV, with no zero-point term. A binding energy, a top and a reaction energy count from the surface and the molecule apart, and are negative where they lie lower. A reaction's top is its highest saddle, or what stands in for one, and its products may lie higher still. Its barrier is that top above the whole molecule's bound state, as it's given. No barrier was searched between that state and the gas or a path's start, so the desorption barrier is taken as the binding's size. A reaction's values are those of the site where its path was followed, and its product may lie lower at another. A table of the fastest reaction's rates takes each method's own fastest at each temperature. But on a layer each reaction's way in from the gas was followed too, and gives the top where it's the harder step. A layer's loss counts from the intact layer, with any co-reactant apart. It's that of one of the better-held molecules, so a weaker one may go sooner, and the last ones later. A method that has no value for it is given r²SCAN+rVV10's in the fates. Those and the uptakes are a freshly dosed layer's, before any co-reactant. A star marks what is bound to the surface, and ·H a molecule or ligand that has taken up a hydrogen.", "rates": {"about": "Rates are by transition-state theory, from each named method's energies on r²SCAN+rVV10's structures, with a value for each temperature. The spread is the range of the methods' logarithms. rev-vdW-DF2 and optB88-vdW are close kin, so their agreement shows little. Gases are ideal, with their translation, rigid rotation, symmetry number and spin. Calculated vibrations are r²SCAN+rVV10's harmonic ones, of the whole molecule and of the surface's light atoms that it engages. A small imaginary one counts as real, and any under 50 cm⁻¹ is raised to that. Vibrations from the clean face are r²SCAN+rVV10's harmonic ones for the same sort of state without the inhibitor, so they leave out any entropy that crowding takes. Estimated vibrations come from a rule of ours, which turns a gas's rigid motions into soft vibrations and is fitted to calculated ones, so their prefactors are only typical ones. On 919 calculated states, most of them outside that fit, it misses the free energy's thermal part by 12% on average (about 13-fold in a rate at 280 °C), and by far more with bulky ligands, so it's shifted to match a like calculated state where there is one. Every site is taken to cover 0.2 nm², to match the calculated one, to ignore its neighbours and to trap each molecule that strikes it while it's empty. Desorption follows from that by detailed balance. “At once” marks a constant over kT/h, about 10¹³ s⁻¹, where this theory fails and no spread is given. A reaction's rate is how fast an unreacted site is converted for good, if that were its only reaction. A product can fall back until its by-product leaves, or until a further step uses it up, which is assumed to take a second. Only the time that a site spends unreacted is counted, so a rate can exceed that step's. A reaction with no barrier, whose product lies below the bound molecule, is taken straight from the gas, with no wait as that molecule, so its rate is an upper limit. A layer's group that leaves as a molecule counts as lost only once it's in the gas. An H atom that splits off an arriving molecule on a metal is assumed not to return. The rate includes the wait for a molecule, so it can't exceed the collisions, and methods that all reach that limit may still differ on the barrier. Tunnelling, other conformers and a weakly bound molecule's free gliding are left out, so the spread isn't the whole error. These are single steps on an ideal face, and not rates of growth.", "celsius": [250, 400, 550], "pressures_Pa": {"precursor": 10, "inhibitor": 100, "co-reactant": 100}}, "surfaces": {"Mo(110)": {"is": "bare Mo(110)", "work_function_eV": {"r²SCAN+rVV10": 4.74}}, "fluorinated SiO₂": {"is": "amorphous SiO₂ with 4.1 F per nm²", "note": "This is one patch of 1.5 nm² of one glass, whose sites differ from each other and from other patches'. It has strained small rings, and hollows about 5 Å deep. Its highest filled level lies at its back.", "slab's_band_edges_from_the_vacuum_eV": {"r²SCAN+rVV10": {"highest_filled": -8.84, "lowest_empty": -2.34}, "HSE06-D3(BJ)": {"highest_filled": -9.82, "lowest_empty": -2.16}}}}, "precursor_on_the_clean_surfaces": {"Mo(110)": {"cell": "1.12 nm², 64 atoms before the gas, 3×3 k-points and 510 eV", "doubts": ["Some of these results are doubtful; see the notes after them."], "whole_molecule": {"held_by": "4 bonds between its Mo and the face's Mo and 8 bonds between its Cl and the face's Mo", "shortest_distances_Å": {"its Mo to the face's Mo": 2.58, "its Cl to the face's Mo": 2.41}, "its_most_stretched_bond": "Mo–Cl, by 16%", "bader_charge_of_the_bound_molecule_e": -1.8, "binding_energy_eV": {"r²SCAN+rVV10": -6.78, "rev-vdW-DF2": -6.31, "optB88-vdW": -6.23, "spread": "0.55 eV (8%)"}, "vibrations": "calculated", "desorption": {"log10_prefactor_per_second_at_400_C": 17.4, "log10_rate_constant_per_second": {"r²SCAN+rVV10": [-46.6, -32.3, -23.3], "rev-vdW-DF2": [-42.0, -28.8, -20.4], "optB88-vdW": [-41.3, -28.2, -19.9], "spread": [5.3, 4.1, 3.4]}}}, "fastest_reaction_by_r²SCAN+rVV10_at_400_C": {"equation": "MoCl₅ → MoCl₄* + Cl*", "doubts": ["Some of these results are doubtful; see the notes after them."], "sort": "scission of its Mo–Cl bond", "bader_charge_of_the_gas's_atoms_at_its_end_e": -2.19, "vibrations": "calculated", "notes_on_the_results": {"doubts": ["No barrier was found on the path to its product, so its rate is an upper limit."]}}, "log10_rate_of_the_fastest_reaction_per_site_per_second": {"r²SCAN+rVV10": [4.1, 4.1, 4.0], "rev-vdW-DF2": [4.1, 4.1, 4.0], "optB88-vdW": [4.1, 4.1, 4.0], "spread": [0.0, 0.0, 0.0]}, "notes_on_the_results": {"doubts": ["The search for poses also met a reacted state (MoCl₅ → MoCl₃* + Cl* + Cl*) at about -7.7 eV in r²SCAN+rVV10, below the bound molecule and every product on the surface that is given. No path to it is given, so the molecule may be held more firmly than these values and rates suggest."]}}, "fluorinated SiO₂": {"cell": "1.45 nm², 95 atoms before the gas, 1×1 k-points and 570 eV", "whole_molecule": {"held_by": "no bond or hydrogen bond, going by distances", "shortest_distances_Å": {"its Cl to the face's Si": 3.63}, "bader_charge_of_the_bound_molecule_e": 0.04, "binding_energy_eV": {"r²SCAN+rVV10": -0.67, "rev-vdW-DF2": -0.52, "optB88-vdW": -0.83, "HSE06-D3(BJ)": -0.89, "spread": "0.37 eV (55%)"}, "vibrations": "calculated", "desorption": {"log10_prefactor_per_second_at_400_C": 16.9, "log10_rate_constant_per_second": {"r²SCAN+rVV10": [11.8, 13.0, "at once"], "rev-vdW-DF2": ["at once", "at once", "at once"], "optB88-vdW": [10.3, 11.8, 12.7], "HSE06-D3(BJ)": [9.7, 11.4, 12.4]}}}, "fastest_reaction_by_r²SCAN+rVV10_at_400_C": {"equation": "F* + MoCl₅ → Cl* + MoFCl₄", "sort": "a swap of its Cl for the face's F", "lengths_at_its_top_Å": {"F–Si, parting": 1.74, "Mo–F, forming": 2.18, "Cl–Si, forming": 2.43}, "barrier_eV": {"r²SCAN+rVV10": 1.14, "rev-vdW-DF2": 1.08, "optB88-vdW": 1.21, "HSE06-D3(BJ)": 1.34, "spread": "0.26 eV (23%)"}, "top_eV": {"r²SCAN+rVV10": 0.47, "rev-vdW-DF2": 0.56, "optB88-vdW": 0.38, "HSE06-D3(BJ)": 0.45, "spread": "0.18 eV (38%)"}, "reaction_energy_with_the_by_product_in_the_gas_eV": {"r²SCAN+rVV10": 0.44, "rev-vdW-DF2": 0.42, "optB88-vdW": 0.42, "HSE06-D3(BJ)": 0.43, "spread": "0.02 eV (5%)"}, "desorption_barrier_of_the_by_product_eV": {"r²SCAN+rVV10": 0.26, "rev-vdW-DF2": 0.18, "optB88-vdW": 0.37, "HSE06-D3(BJ)": 0.37, "spread": "0.19 eV (73%)"}, "vibrations": "calculated", "log10_prefactor_per_second_at_400_C": 12.0}, "log10_rate_of_the_fastest_reaction_per_site_per_second": {"r²SCAN+rVV10": [-6.5, -5.3, -4.5], "rev-vdW-DF2": [-7.4, -6.0, -5.1], "optB88-vdW": [-5.7, -4.7, -4.0], "HSE06-D3(BJ)": [-6.4, -5.2, -4.4], "spread": [1.7, 1.3, 1.1]}, "other_reactions": [{"equation": "MoCl₅ → MoCl₄* + Cl*, opening one of the face's Si–O bonds", "notes_on_the_results": {"doubts": ["At 400 °C its product mostly falls back."]}}, {"equation": "MoCl₅ → MoCl₄* + Cl*", "r²SCAN+rVV10": {"top_eV": 2.02}}]}}, "inhibitor_on_the_clean_surfaces": {"Mo(110)": {"cell": "1.12 nm², 64 atoms before the gas, 3×3 k-points and 510 eV", "whole_molecule": {"held_by": "10 bonds between its C and the face's Mo and 1 bond between its N and the face's Mo", "shortest_distances_Å": {"its C to the face's Mo": 2.2, "its N to the face's Mo": 2.3}, "its_most_stretched_bond": "C–C, by 5%", "bader_charge_of_the_bound_molecule_e": -0.97, "binding_energy_eV": {"r²SCAN+rVV10": -3.47, "rev-vdW-DF2": -3.16, "optB88-vdW": -2.94, "spread": "0.53 eV (15%)"}, "vibrations": "calculated", "desorption": {"log10_prefactor_per_second_at_400_C": 18.8, "log10_rate_constant_per_second": {"r²SCAN+rVV10": [-14.3, -6.9, -2.2], "rev-vdW-DF2": [-11.3, -4.6, -0.3], "optB88-vdW": [-9.2, -2.9, 1.0], "spread": [5.1, 4.0, 3.2]}}}, "fastest_reaction_by_r²SCAN+rVV10_at_400_C": {"equation": "aniline → NHPh* + H*, by N–H scission", "doubts": ["Some of these results are doubtful; see the notes after them."], "sort": "scission of its N–H bond", "lengths_at_its_top_Å": {"N–H, parting": 1.4}, "bader_charge_of_the_gas's_atoms_at_its_end_e": -1.69, "barrier_eV": {"r²SCAN+rVV10": 0.92, "rev-vdW-DF2": 0.9, "optB88-vdW": 0.92, "spread": "0.02 eV (2%)"}, "top_eV": {"r²SCAN+rVV10": -2.55, "rev-vdW-DF2": -2.26, "optB88-vdW": -2.02, "spread": "0.53 eV (21%)"}, "reaction_energy_eV": {"r²SCAN+rVV10": -3.72, "rev-vdW-DF2": -3.34, "optB88-vdW": -3.16, "spread": "0.56 eV (15%)"}, "vibrations": "calculated", "log10_prefactor_per_second_at_400_C": 13.5, "notes_on_the_results": {"doubts": ["By r²SCAN+rVV10 at 400 °C its H could return within a second, so its rate holds only if that H is carried off.", "Its reaction energy is that of a lower form of the product, to which no way was calculated."]}}, "log10_rate_of_the_fastest_reaction_per_site_per_second": {"r²SCAN+rVV10": [5.3, 5.3, 5.3], "rev-vdW-DF2": [5.3, 5.3, 5.3], "optB88-vdW": [5.3, 5.3, 5.3], "spread": [0.0, 0.0, 0.0]}, "other_reactions": [{"equation": "aniline → C₆H₆N* + H*, by C–H scission", "r²SCAN+rVV10": {"reaction_energy_eV": -3.48}}]}, "fluorinated SiO₂": {"cell": "1.45 nm², 95 atoms before the gas, 1×1 k-points and 570 eV", "whole_molecule": {"held_by": "no bond or hydrogen bond, going by distances", "shortest_distances_Å": {"its H to the face's F": 2.26}, "bader_charge_of_the_bound_molecule_e": 0.04, "binding_energy_eV": {"r²SCAN+rVV10": -0.7, "rev-vdW-DF2": -0.59, "optB88-vdW": -0.88, "HSE06-D3(BJ)": -0.79, "ωB97M-V": -0.77, "spread": "0.29 eV (41%)"}, "vibrations": "calculated", "desorption": {"log10_prefactor_per_second_at_400_C": 16.7, "log10_rate_constant_per_second": {"r²SCAN+rVV10": [11.3, 12.6, "at once"], "rev-vdW-DF2": [12.4, "at once", "at once"], "optB88-vdW": [9.6, 11.2, 12.2], "HSE06-D3(BJ)": [10.5, 11.9, 12.8], "ωB97M-V": [10.6, 12.0, 12.9], "spread": [2.8, null, null]}}}, "fastest_reaction_by_r²SCAN+rVV10_at_400_C": {"equation": "F* + aniline → NHPh* + HF", "sort": "condensation of its N–H with the face's F", "lengths_at_its_top_Å": {"F–Si, parting": 2.88, "H–N, parting": 1.26, "H–F, forming": 1.16, "N–Si, forming": 1.78}, "barrier_eV": {"r²SCAN+rVV10": 1.42, "rev-vdW-DF2": 1.35, "optB88-vdW": 1.54, "HSE06-D3(BJ)": 1.5, "ωB97M-V": 1.51, "spread": "0.19 eV (13%)"}, "top_eV": {"r²SCAN+rVV10": 0.71, "rev-vdW-DF2": 0.76, "optB88-vdW": 0.66, "HSE06-D3(BJ)": 0.71, "ωB97M-V": 0.73, "spread": "0.10 eV (14%)"}, "reaction_energy_with_the_by_product_in_the_gas_eV": {"r²SCAN+rVV10": 0.78, "rev-vdW-DF2": 0.71, "optB88-vdW": 0.66, "HSE06-D3(BJ)": 0.61, "ωB97M-V": 0.67, "spread": "0.17 eV (22%)"}, "the_same_with_the_product_settled_to_a_lower_form_which_the_rates_do_not_use_eV": {"r²SCAN+rVV10": 0.66, "rev-vdW-DF2": 0.59, "optB88-vdW": 0.45, "HSE06-D3(BJ)": 0.43, "ωB97M-V": 0.5, "spread": "0.23 eV (35%)"}, "desorption_barrier_of_the_by_product_eV": {"r²SCAN+rVV10": 0.37, "rev-vdW-DF2": 0.32, "optB88-vdW": 0.37, "HSE06-D3(BJ)": 0.31, "ωB97M-V": 0.32, "spread": "0.06 eV (16%)"}, "vibrations": "calculated", "log10_prefactor_per_second_at_400_C": 11.7}, "log10_rate_of_the_fastest_reaction_per_site_per_second": {"r²SCAN+rVV10": [-6.9, -5.3, -4.3], "rev-vdW-DF2": [-7.3, -5.6, -4.6], "optB88-vdW": [-6.3, -4.9, -4.0], "HSE06-D3(BJ)": [-6.9, -5.3, -4.3], "ωB97M-V": [-7.0, -5.5, -4.4], "spread": [1.0, 0.7, 0.6]}, "other_reactions": [{"equation": "aniline → NHPh* + H*, by N–H scission, opening one of the face's Si–O bonds", "r²SCAN+rVV10": {"reaction_energy_eV": -0.24}, "notes_on_the_results": {"doubts": ["At 400 °C its product mostly falls back."]}}]}}, "inhibitor_layers": {"Mo(110)": {"form": "a layer of C₆H₆N from aniline, held by N–Mo and C–Mo bonds (aniline → C₆H₆N* + ½ H₂)", "molecules_in_the_cell": 4, "molecules_per_nm2": 2.6, "height_Å": 2.8, "bonds_to_the_face": {"N–Mo": {"for_each_molecule": 2.2, "mean_Å": 2.29}, "C–Mo": {"for_each_molecule": 9.5, "mean_Å": 2.43}}, "share_of_the_face_hidden_from_above": 0.93, "widest_opening_from_above_Å": 1.1, "widest_opening_with_one_missing_Å": 4.7, "energy_of_adding_the_first_eV": {"r²SCAN+rVV10": -3.3, "rev-vdW-DF2": -3.06, "optB88-vdW": -2.84, "spread": "0.46 eV (14%)"}, "loss_by_H₂": {"equation": "C₆H₆N* + H₂ → aniline + H*", "doubts": ["Some of these results are doubtful; see the notes after them."], "top_eV": {"r²SCAN+rVV10": 1.12, "rev-vdW-DF2": 1.14, "optB88-vdW": 1.23, "spread": "0.11 eV (10%)"}, "note": "In r²SCAN+rVV10 its top is crossed far faster than this, and the rate is set by the escape of what leaves.", "reaction_energy_with_the_by_product_adsorbed_eV": {"r²SCAN+rVV10": -0.27, "rev-vdW-DF2": -0.11, "optB88-vdW": -0.04, "spread": "0.23 eV (85%)"}, "reaction_energy_with_the_by_product_in_the_gas_eV": {"r²SCAN+rVV10": 2.42, "rev-vdW-DF2": 2.2, "optB88-vdW": 2.02, "spread": "0.40 eV (17%)"}, "the_same_with_the_product_settled_to_a_lower_form_which_the_rates_do_not_use_eV": {"r²SCAN+rVV10": 2.03, "rev-vdW-DF2": 1.83, "optB88-vdW": 1.66, "spread": "0.37 eV (18%)"}, "vibrations": "calculated", "notes_on_the_results": {"doubts": ["A stretch of its way has no located saddle, and a higher one may lie there.", "One of its bonds parts where no saddle was located, so its saddle is that of another stage.", "The layer is crowded, in that its weakest molecule gains 0.5 eV less than a lone one in r²SCAN+rVV10. Any one molecule's loss can relieve that, so a fast loss may only thin the layer."]}}}, "fluorinated SiO₂": {"form": "a layer of C₆H₆N from aniline, held by N–Si bonds, in place of some of the face's F (aniline + F* → C₆H₆N* + HF)", "molecules_in_the_cell": 5, "molecules_per_nm2": 3.4, "height_Å": 4.0, "bonds_to_the_face": {"N–Si": {"for_each_molecule": 1.0, "mean_Å": 1.7}}, "hydrogen_bonds": {"its N–H to the face's O": {"for_each_molecule": 0.2, "mean_Å": 2.16}}, "share_of_the_face_hidden_from_above": 0.8, "widest_opening_from_above_Å": 3.6, "widest_opening_with_one_missing_Å": 3.7, "energy_of_adding_the_first_eV": {"r²SCAN+rVV10": 0.64, "rev-vdW-DF2": 0.58, "optB88-vdW": 0.48, "HSE06-D3(BJ)": 0.43, "ωB97M-V": 0.5, "spread": "0.21 eV (33%)"}, "notes_on_the_results": {"doubts": ["By r²SCAN+rVV10 this form wouldn't be taken up in 100 s at 100 Pa and then stay for a second, between 100 and 300 °C, so the layer may not form.", "At 200 °C, with the inhibitor at 100 Pa and what it gives off at 0.1 Pa, this layer's free energy is about 2.1 eV a cell above that of the clean face, by r²SCAN+rVV10 and a lone molecule's thermal terms. So it would fill only with more of the inhibitor, or less of that gas."]}}}, "precursor_on_a_full_layer": {"Mo(110)": {"cell": "1.54 nm², with 140 atoms in the slab and its layer, 2×2 k-points and a cutoff of 510 eV", "doubts": ["Some of these results are doubtful; see the notes after them."], "whole_molecule": {"held_by": "the charge that it has traded with the surface, with hydrogen bonding of its Cl to an inhibitor's H", "shortest_distances_Å": {"its Cl to an inhibitor's H": 2.27}, "height_of_its_Mo_above_the_undisturbed_layer's_highest_heavy_atom_Å": 3.3, "bader_charge_of_the_bound_molecule_e": -0.88, "binding_energy_eV": {"r²SCAN+rVV10": -2.32, "rev-vdW-DF2": -1.84, "optB88-vdW": -2.09, "spread": "0.48 eV (21%)"}, "vibrations": "estimated", "desorption": {"log10_prefactor_per_second_at_400_C": 16.8, "log10_rate_constant_per_second": {"r²SCAN+rVV10": [-4.1, 0.6, 3.5], "rev-vdW-DF2": [0.5, 4.1, 6.4], "optB88-vdW": [-2.0, 2.3, 4.9], "spread": [4.6, 3.5, 2.9]}}}, "fastest_reaction_by_r²SCAN+rVV10_at_400_C": {"equation": "[C₆H₅N]H* + MoCl₅ → [C₆H₅N]MoCl₄* + HCl, where the inhibitor's group is in square brackets", "sort": "an attack at the inhibitor's own N–H", "lengths_at_its_top_Å": {"N–H, parting": 1.53, "H–Cl, forming": 1.43, "Mo–N, forming": 1.88}, "barrier_eV": {"r²SCAN+rVV10": 1.76, "rev-vdW-DF2": 1.5, "optB88-vdW": 1.49, "spread": "0.27 eV (15%)"}, "reaction_energy_with_the_by_product_in_the_gas_eV": {"r²SCAN+rVV10": -0.73, "rev-vdW-DF2": -0.54, "optB88-vdW": -0.74, "spread": "0.20 eV (27%)"}, "desorption_barrier_of_the_by_product_eV": {"r²SCAN+rVV10": 0.6, "rev-vdW-DF2": 0.57, "optB88-vdW": 0.63, "spread": "0.06 eV (10%)"}, "vibrations": "estimated", "log10_prefactor_per_second_at_400_C": 12.0}, "note_on_the_rates": "They take the molecule to wait as the bound ion, whose coverage isn't known. An empty site's rate, which is an upper limit, has a log10 of 2.3 at 400 °C in r²SCAN+rVV10.", "log10_rate_of_the_fastest_reaction_per_site_per_second": {"r²SCAN+rVV10": [-1.2, 1.1], "rev-vdW-DF2": [-2.4, 0.5, 0.4], "optB88-vdW": [-2.3, 0.9, 2.0]}, "notes_on_the_results": {"doubts": ["The bound precursor is partly or wholly an ion, with no bond to the face or the layer. Such ions repel, so this binding holds only for about one to a cell, and doesn't show that they would fill the sites. No hybrid checked that transfer of charge, which semilocal functionals tend to overstate."]}}, "fluorinated SiO₂": "It wasn't calculated, since this layer isn't shown to stay at any of these temperatures, by any of the methods."}, "precursor_on_a_layer_with_one_molecule_missing": {"Mo(110)": {"cell": "1.54 nm², with 127 atoms in the slab and its layer, 2×2 k-points and a cutoff of 510 eV", "not_searched": ["No further reaction was searched, since in the learned potential the precursor reacts freely with the face itself."], "whole_molecule": {"held_by": "bonding of its Mo to the face's Mo and bonding of its Cl to the face's Mo", "shortest_distances_Å": {"its Cl to the face's Mo": 2.48, "its Mo to the face's Mo": 2.53}, "height_of_its_Mo_above_the_undisturbed_layer's_highest_heavy_atom_Å": -0.2, "bader_charge_of_the_bound_molecule_e": -2.05, "binding_energy_eV": {"r²SCAN+rVV10": -6.45, "rev-vdW-DF2": -5.9, "optB88-vdW": -5.85, "spread": "0.60 eV (9%)"}, "vibrations": "estimated", "desorption": {"log10_prefactor_per_second_at_400_C": 18.1, "log10_rate_constant_per_second": {"r²SCAN+rVV10": [-42.8, -29.2, -20.6], "rev-vdW-DF2": [-37.5, -25.1, -17.2], "optB88-vdW": [-37.0, -24.7, -16.9], "spread": [5.8, 4.5, 3.7]}}}, "fastest_reaction_by_r²SCAN+rVV10_at_400_C": {"equation": "MoCl₅ → MoCl₄* + Cl*", "doubts": ["Some of these results are doubtful; see the notes after them."], "sort": "scission of its Mo–Cl bond", "reaction_energy_eV": {"r²SCAN+rVV10": -6.49, "rev-vdW-DF2": -5.87, "optB88-vdW": -5.77, "spread": "0.72 eV (11%)"}, "vibrations": "from the clean face and estimated", "notes_on_the_results": {"doubts": ["No barrier was found on the path to its product, so its rate is an upper limit.", "That nothing hinders its way from the gas is the learned potential's finding alone."]}}, "log10_rate_of_the_fastest_reaction_per_site_per_second": {"r²SCAN+rVV10": [4.1, 4.1, 4.0], "rev-vdW-DF2": [4.1, 4.1, 4.0], "optB88-vdW": [4.1, 4.1, 4.0], "spread": [0.0, 0.0, 0.0]}}, "fluorinated SiO₂": "It wasn't calculated, since this layer isn't shown to stay at any of these temperatures, by any of the methods."}, "comparison": {"about": "These are calculated steps on ideal slabs, and no forecast of whether or where a film grows, even where the methods agree. A rule that we built on such steps called 22 of 50 published cases of selective deposition rightly (44%), where always saying “no selectivity” gets 25. What follows comes from the same states as the rates above. The precursor's uptake is how often an empty site gains it for at least a second. Where the bound molecule stays that long, every collision is assumed to count, less any that a calculated saddle before that state turns back. Otherwise it's the collisions times the chance of its likeliest reaction that leaves its central atom there. It has a range where a product can fall back or carry that atom off, or where the whole molecule, if it ignored its neighbours, would fill most sites but leaves within a second, as the further step that uses that state up takes a second or no time. Where r²SCAN+rVV10 has a by-product leave within that second, its calculated exit is the further step, and gives no range. By our own criterion the inhibitor stays where a lone molecule takes the layer's form within 100 s at 100 Pa, and then can't return to the gas within a second. A form that loses an H to a metal, or an acidic one to a bare metallic nitride's N or a metal's adsorbed O (whose hop to the metal is assumed), stays instead unless it's over 0.2 eV uphill in free energy, with that H adsorbed or gone as H₂ at 0.1 Pa, and always where we lack the H's energy. The layer is then taken to be complete, unless heat removes one of its molecules, or takes one over the top of a scission on a metal (other than a β hydrogen's), within a second, which may only thin it, and the precursor then has no rate. Nor has it where a form that wouldn't last crosses such a top, or loses one of two fragments other than H, sooner than it returns to the gas. Otherwise, where no form stays the surface is taken to be clean, though a few molecules may still break there, and where only another form does, whose layer wasn't calculated, the precursor has no rate. A layer is full by our own cut-off on what a further molecule gains, and a missing molecule's site is as it was before the inhibitor came. Further bonds, cross-links and reactions of a molecule's leftover ligands are left out, and only a few sorts of loss were searched. A form that has given off a by-product is assumed not to return, though on a hydroxylated oxide it might, by taking a neighbouring OH's proton.", "the_inhibitor's_fate": {"Mo(110)": {"note": "These leave out its decomposition, which has no calculated rate.", "r²SCAN+rVV10": ["stays unless it decomposes", "stays unless it decomposes", "stays unless it decomposes"], "rev-vdW-DF2": ["stays unless it decomposes", "stays unless it decomposes", "stays unless it decomposes"], "optB88-vdW": ["stays unless it decomposes", "stays unless it decomposes", "stays unless it decomposes"]}, "fluorinated SiO₂": {"r²SCAN+rVV10": ["reacts too slowly to stay", "reacts too slowly to stay", "reacts too slowly to stay"], "rev-vdW-DF2": ["reacts too slowly to stay", "reacts too slowly to stay", "reacts too slowly to stay"], "optB88-vdW": ["reacts too slowly to stay", "reacts too slowly to stay", "reacts too slowly to stay"], "HSE06-D3(BJ)": ["reacts too slowly to stay", "reacts too slowly to stay", "reacts too slowly to stay"], "ωB97M-V": ["reacts too slowly to stay", "reacts too slowly to stay", "reacts too slowly to stay"]}}, "log10_of_the_precursor's_uptake_on_Mo(110)_over_that_on_fluorinated SiO₂": {"without the inhibitor": {"r²SCAN+rVV10": ["10.7 to 13.8", "9.4 to 14.8", "8.6 to 15.4"], "rev-vdW-DF2": ["11.5 to 15.2", "10.1 to 15.8", "9.1 to 16.2"], "optB88-vdW": ["9.8 to 13.0", "8.8 to 14.1", "8.0 to 14.9"], "spread": [2.2, 1.7, 1.3]}}, "at_400_C": {"the inhibitor": "By r²SCAN+rVV10, on Mo(110) the inhibitor stays unless it decomposes, and on fluorinated SiO₂ it reacts too slowly to stay. On Mo(110) no rate is given for the layer's loss by heat. The film's own surface is like Mo(110), so in this model further doses of the inhibitor would fare on the film as they do there.", "without the inhibitor": "By r²SCAN+rVV10, on Mo(110) the precursor binds by 6.8 eV and stays, and is assumed to be taken up at every collision, which is an upper limit, as any barrier on its way in is left out. On fluorinated SiO₂ the precursor is taken up by reacting (MoCl₅ → MoCl₄* + Cl*, opening one of the face's Si–O bonds), at under 10^-10 s⁻¹, or at about 10^-5 s⁻¹ if the product of another path (F* + MoCl₅ → Cl* + MoFCl₄), which can fall back or desorb, is used up at once. On fluorinated SiO₂ that reaction may have an easier way than the one that is given, so the rate may be too low. Its calculated uptake is at least tenfold faster on Mo(110) by all 3 methods."}}, "run_times": {"about": "Measured hours of all the calculations that this pair draws on, most of which other records share. A card is a GPU.", "programs": ["dft", "dft", "PET-MAD-S 1.6.0", "simple-dftd3 1.7"], "r²SCAN+rVV10": {"core_hours": 1249.29, "card_hours": 0.94}, "rev-vdW-DF2": {"core_hours": 109.44}, "optB88-vdW": {"core_hours": 107.13}, "HSE06-D3(BJ)": {"core_hours": 49.5, "card_hours": 0.01}, "ωB97M-V": {"core_hours": 61.59}, "searches, and other runs": {"core_hours": 324.0, "card_hours": 0.25}}}